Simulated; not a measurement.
{"formula": "Ba2HfSe2S2", "space_group": "I4/mmm", "property": "doping limits", "method": {"name": "r²SCAN+rVV10 supercells of the charged native defects, at one k-point, corrected for their size, and set against HSE06's band edges", "program": "VASP 6.6.1, with our DFT code for the band edges and the permittivity, and pydefect 0.10.1 for the correction", "known_error": "Where two crystals' limits differed by 0.75 eV or more, the one with the lower value had reached the higher measured carrier density in 26 of 26 p-type pairs, mostly against three oxides, and 36 of 47 n-type ones, and in wide gaps the limits can be too hopeful by 0.7 eV or more."}, "notes": ["The limits are from vacancies of Ba, Hf, Se and S; interstitial Ba, Hf, Se and S; the antisites S on Ba, S on Hf, Se on Ba, Se on Hf, Ba on S, Ba on Se, Hf on S, Hf on Se, Hf on Ba and Ba on Hf. Net charges are in brackets, with any spin. With its electrons paired, each is taken at its usual charges, or, if it has none, at growing charges of both signs, up to one that is too great for it, and beyond 4 only as far as its ions' full charges lead. Unpaired electrons are tried where one of those states has a level for them. A listed state needn't be the defect's stable one anywhere in the gap, and at a high charge may include carriers that the host traps beside it. The supercell has 56 atoms, and its images lie 9.9 Å apart. There, at one mean-value k-point, away from Γ, VASP relaxed 116 defect structures with PBEsol, and then, with r²SCAN+rVV10, each defect's best at each charge that it held. A relaxation stops, often at its first step in the second functional, once it is predicted to gain under 4 meV more in the first or 8 meV in the second, and that gain is counted. One that runs out of steps may have up to 50 meV left. The size correction (after Kumagai and Oba) uses a static permittivity of 17 to 30 by axis.", "A limit is the Fermi level at which the first of these native defects costs nothing, and says nothing of whether a dopant dissolves or is shallow.", "The remaining notes are on the crystal's structure and ground state.", "With spin–orbit coupling a gap in r²SCAN+rVV10 is usually too narrow, so it needn't be nearer the real one than the gap without."], "caution": "Some of these results are doubtful; see the notes after them.", "values": {"host_band_gap_eV": 1.41, "p_type_limit_above_valence_band_eV": 0.08, "n_type_limit_below_conduction_band_eV": -1.47, "growth_for_these_limits": "the best for each doping", "are_only_lower_bounds": true}, "structure": {"cell": {"a": 4.939, "c": 16.352}, "sites": [["Ba", "4e", 0, 0, 0.3611], ["Hf", "2a", 0, 0, 0], ["Se", "4e", 0, 0, 0.1644], ["S", "4c", 0, 0.5, 0]], "relaxed_in": "r²SCAN+rVV10", "starting_structure": "a calculated one from the Alexandria database"}, "ground_state": {"method": "r²SCAN+rVV10", "program": "our DFT code", "energy_above_hull_meV_per_atom": 0, "magnetic_order": "none"}, "notes_on_the_results": {"notes": ["Aligned by the mean electrostatic potential, HSE06's valence-band top lies 0.30 eV below r²SCAN+rVV10's, and its conduction-band bottom 0.11 eV above r²SCAN+rVV10's, whose gap is 0.99 eV with the supercell's settings. These values leave out spin–orbit coupling, which narrows the ground state's gap by 0.11 eV. The chemical potentials are bounded by the crystal's competing phases, calculated in our DFT code with r²SCAN+rVV10 at 0 K. Any lower form of its own formula is ignored.", "p-type limit: 0.08 eV, counted from the valence-band top into the gap. With the Fermi level there, interstitial Hf (4+) and the Se vacancy (2+) cost nothing. By HSE06's edges that is too near the edge to tell whether p-type doping is hindered. This is in the growth that favours p-type doping most, with chemical potentials, counted from the elements at 0 K, of −4.96 eV for Ba, −4.90 eV for Hf, −0.03 eV for Se and −0.32 eV for S, in equilibrium with solid BaHfS₃ from the Materials Project and solid BaSe₃ from the Materials Project.", "In that growth, with the Fermi level at the valence-band top, the formation energies, in the order in which the donors would pin it, are −0.31 eV for interstitial Hf (4+), −0.15 eV for the Se vacancy (2+), −0.10 eV for Se on Ba (2+), 0.59 eV for Hf on Se (6+), 0.40 eV for Hf on Ba (2+), 0.51 eV for the S vacancy (2+), 0.57 eV for S on Ba (2+), 2.16 eV for Hf on Se (5+, spin 1/2), 1.83 eV for Ba on Se (4+), 3.68 eV for Hf on S (5+, spin 1/2), 0.85 eV for Se on Ba (+, spin 1/2), 1.77 eV for interstitial Ba (2+), 5.71 eV for Hf on S (6+), 5.16 eV for Ba on S (4+), 5.16 eV for Hf on S (4+), 1.52 eV for S on Ba (+, spin 1/2), 7.66 eV for Hf on Se (4+), 5.96 eV for Hf on S (3+, spin 1/2), 2.01 eV for the S vacancy (+, spin 1/2), 6.24 eV for Ba on S (3+, spin 1/2), 6.69 eV for Hf on Se (3+, spin 1/2), 7.41 eV for Hf on S (2+), 7.48 eV for Ba on S (2+) and 8.68 eV for Hf on Se (2+). Where a defect costs more at a greater charge, by these energies it never takes that charge with the Fermi level in the gap. Interstitial Hf (4+) has 4 Se at 2.54 to 2.63 Å and 1 S at 2.81 Å, and one S atom has moved 0.8 Å towards it.", "n-type limit: −1.47 eV, counted from the conduction-band bottom into the gap, and so inside the band. Only with the Fermi level there would the Hf vacancy (4−) cost nothing. This is in the growth that favours n-type doping most, with chemical potentials, counted from the elements at 0 K, of −2.50 eV for Ba, −1.01 eV for Hf, −2.29 eV for Se and −2.47 eV for S, in equilibrium with solid BaSe from the Materials Project, solid HfS from the Materials Project and solid Ba₄HfS₆ (structure by analogy).", "In that growth, with the Fermi level at the conduction-band bottom, the formation energies, in the order in which the acceptors would pin it, are 5.89 eV for the Hf vacancy (4−), 3.18 eV for the Ba vacancy (2−), 3.76 eV for interstitial S (2−), 7.67 eV for Se on Ba (4−), 7.94 eV for S on Ba (4−), 6.10 eV for the Hf vacancy (3−, spin 1/2), 4.09 eV for interstitial Se (2−), 7.36 eV for S on Ba (3−, spin 1/2), 5.92 eV for Ba on Hf (2−), 5.96 eV for Se on Ba (2−), 6.11 eV for S on Ba (2−), 3.73 eV for interstitial S (−, spin 1/2), 3.92 eV for interstitial Se (−, spin 1/2), 8.58 eV for Se on Hf (2−), 9.18 eV for S on Hf (2−), 6.02 eV for Ba on Hf (−, spin 1/2), 6.24 eV for Se on Ba (−, spin 1/2), 6.49 eV for S on Ba (−, spin 1/2) and 8.76 eV for S on Hf (−, spin 1/2). Where a defect costs more at a greater charge, by these energies it never takes that charge with the Fermi level in the gap. For S on Hf (4−) there is only a rough estimate from PBEsol, by which it would pin the Fermi level later. Around the Hf vacancy (4−), its 4 nearest S (at first 2.47 Å away) move by under 0.05 Å on average, and its 2 nearest Se (at first 2.69 Å away) move about 0.3 Å outwards.", "S on Ba (4+), S on Ba (3+), S on Hf (2+), S on Hf (+), Se on Ba (4+), Se on Ba (3+), Se on Hf (2+), Se on Hf (+) and Hf on Ba (3+) are left out, since each doesn't hold that charge here, and takes electrons from the valence band or from distant atoms. The Se vacancy (+), Ba on Se (2+), Ba on Se (3+), the S vacancy (2−), the S vacancy (−), the Se vacancy (2−), the Se vacancy (−), S on Hf (6−), S on Hf (5−), Se on Ba (3−), Se on Hf (4−), Se on Hf (−), Se on Hf (3−), Ba on S (2−), Ba on S (−), Ba on Se (2−), Ba on Se (−), Hf on S (2−), Hf on S (−), Hf on Se (2−) and Hf on Se (−) are left out, since each doesn't hold that charge here, and gives electrons to the conduction band or to distant atoms. Whether a defect holds a charge was tested only in PBEsol or r²SCAN, so a state that is left out might be held with the Fermi level between r²SCAN's band edge and HSE06's. Both limits lie beyond r²SCAN's own band edges, so such a state could pin the Fermi level sooner. Far inside a band, a charge state that wasn't calculated can form first. So may one that the defect doesn't hold at the band's edge. Such a limit can therefore be too hopeful, by up to about 1 eV.", "A separate study of S on Se found a state at a charge of −1 that isn't counted here. In the same growth it would put the n-type limit at −0.59 eV, so the one that is given may be too hopeful.", "The remaining notes are on the crystal's structure and ground state.", "At its size, the gap in r²SCAN+rVV10 is typically 20 to 40% too narrow, by our tests, and can be under half the real one."]}, "run_times": {"this_property": ["Our DFT code, r²SCAN single point, 2 runs (7 atoms): 9 s (75 k-points) and 11 s (243 k-points) on 4 vCPUs (AMD EPYC).", "Our DFT code, r²SCAN single point with band energies, 2 runs (7 atoms, 147 k-points): 10 s (bands at 7 k-points) and 16 s (bands at 65 k-points) on 4 vCPUs (AMD EPYC).", "Our DFT code, HSE06 single point with band energies (7 atoms, 72 k-points, bands at 1 k-point): 33 s on 16 vCPUs (AMD EPYC).", "Our DFT code, r²SCAN single point with band energies (7 atoms, 147 k-points, bands at 4 k-points): 15 s on 4 vCPUs (Intel Xeon).", "Our DFT code, r²SCAN DFPT Γ-point phonons, permittivity and Born charges with their ground state (7 atoms, 147 k-points, further k-points of its own for the field's response): 24 s on 16 vCPUs (AMD EPYC).", "pydefect, finite-size charge corrections, 160 runs: 2 to 4 s each on 4 vCPUs, summing to 5.9 min.", "Its runs, timed or not, include those on the perfect crystal, and any on an element, but not those behind its hull of competing phases."]}}